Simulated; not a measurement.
{"formula": "SrNiO3", "space_group": "P6_3/mmc", "property": "core-level binding energy in X-ray photoemission", "of": {"line": "O 1s"}, "method": {"name": "HSE06 without the valence electrons' spin–orbit coupling, with a core electron taken out of one atom in a supercell of 60 atoms, and the valence electrons relaxed (ΔSCF)", "program": "dft", "known_error": "In our tests without moments, this calculation in HSE06 missed 25 measured lines of B to Ti by 0.45 eV on average, mostly on the low side."}, "notes": ["The hole leaves the supercell charged. The DFT code adds 0.41 eV for its periodic images, with the electrons' permittivity of 4.6 to 8.1 that it gives in r²SCAN.", "Counted from the valence band's top, an energy tells as much of that top as of the atom's charge, and a spectrum that is counted from the Fermi level would lie higher.", "The energies are the calculation's own, with no measured line to set their scale. In the supercell, the DFT code's search for a lower state of the electrons was off. Satellites, vibrations and surfaces are left out.", "The remaining notes are on the crystal's structure and ground state.", "In a compound of low-spin Fe, Co or Ni without moments, the gap in r²SCAN+U can be too wide as well as too narrow."], "caution": "The crystal's structure or ground state is in some doubt; see the notes after the results.", "structure": {"cell": {"a": 5.379, "c": 4.735}, "sites": [["Sr", "2c", "1/3", "2/3", 0.25], ["Ni", "2a", 0, 0, 0], ["O", "6h", 0.8459, 0.6918, 0.25]], "relaxed_in": "r²SCAN+U (U = 2.4 eV on Ni)", "starting_structure": "a calculated one from the Materials Cloud three-dimensional crystals database, as copied in the data set Massive Atomic Diversity"}, "values": {"binding_energy_from_the_valence_band_top_eV": 526.44, "counted_from": "the valence band's top"}, "ground_state": {"method": "r²SCAN+U", "program": "dft", "energy_above_hull_meV_per_atom": 17, "magnetic_order": "none"}, "notes_on_the_results": {"notes": ["The same calculation in plain r²SCAN gives 528.05 eV. Part of that difference is the core's own, and alike in all of the element's crystals.", "The remaining notes are on the crystal's structure and ground state.", "The crystal lies 17 meV per atom above another structure of this formula, one from our own calculations in space group Pnma."]}, "run_times": {"this_property": ["HSE06 single point (10 atoms, 162 k-points): 19 s on 16 vCPUs (AMD EPYC).", "r²SCAN DFPT permittivity and Born charges with their ground state (10 atoms, 6×6×6 k-mesh, 6×6×6 k-mesh for the density and further k-points of its own for the field's response): 9 s on 16 vCPUs (AMD EPYC).", "pydefect, image-charge correction: 2 s on 4 vCPUs (AMD EPYC).", "HSE06 ΔSCF core-level binding energy from a ground state and a spin-polarised core-hole run (60 atoms, 3×3×3 k-mesh): 34 min on 32 vCPUs (AMD EPYC).", "r²SCAN+U single point (10 atoms, 162 k-points): 7 s on 4 vCPUs (AMD EPYC).", "r²SCAN single point (10 atoms, 162 k-points): 6 s on 4 vCPUs (AMD EPYC).", "r²SCAN ΔSCF core-level binding energy from a ground state and a spin-polarised core-hole run (60 atoms, 3×3×3 k-mesh): 2.2 min on 16 vCPUs (AMD EPYC).", "Together these used 19 vCPU-hours."]}}